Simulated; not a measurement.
{"formula": "CuPt3O8", "space_group": "R-3m", "property": "magnetic ground state among collinear orders", "method": {"name": "r²SCAN+rVV10", "program": "dft", "known_error": "On oxides and halides that come out as metals without a U in our tests, it told rightly whether a magnet has a net moment or is an antiferromagnet in 25 of 44, and gave moments to 32 of 38 that have no magnetic order. Its competing phases and elements may have used one too. Put on one zero, their energies agreed within 0.13 meV per atom in nine of ten, but about one magnetic run in fifty ended in another state."}, "notes": ["The moments are spins alone, and a site's is that within a sphere whose radius is about 0.4 of its atom's shortest bond.", "A label such as O2 counts that element's sites, in the structure's order.", "The values with spin–orbit coupling rest on a further run, with no atom moved and the spins started along c. All the others leave it out.", "r²SCAN binds monovalent Cu in oxides too weakly against divalent Cu and the metal, by about 0.1 eV for each Cu atom in our test against measurement. So it makes Cu₂O unstable against CuO and Cu, though the real one is stable.", "The ground state's two gaps alone don't show whether spin–orbit coupling has inverted the bands.", "Without a U, r²SCAN+rVV10 can turn an insulating oxide or halide with moments into a metal.", "r²SCAN+rVV10 can give a metal moments that are too large, or that the real one lacks, and can choose the wrong order."], "caution": "Some of these results are doubtful; see the notes after them.", "structure": {"cell": {"a": 6.148, "c": 12.673}, "sites": [["Cu", "3a", 0, 0, 0], ["Pt", "9e", 0.5, 0, 0], ["O", "6c", 0, 0, 0.257], ["O", "18h", 0.1643, 0.8357, 0.5932]], "relaxed_in": "r²SCAN+rVV10", "starting_structure": "a calculated one from the Alexandria database"}, "values": {"magnetic_order": "antiferromagnetic", "kind_of_order_is_decided_in_this_method": true, "net_moment_μB_per_formula_unit": 0.0, "site_moments_μB": {"Cu": [0.9, -0.9], "Pt": [0.14, -0.14], "O2": [0.23, -0.23]}, "with_spin_orbit": {"sizes_of_spin_moments_μB": {"Cu": 0.9, "O": {"from": 0.0, "to": 0.22}}}, "without_it_on_the_same_k_points": {"sizes_of_spin_moments_μB": {"Cu": 0.9, "O": {"from": 0.0, "to": 0.23}}}, "list_of_orders": [{"order": "the ground state's order (spins opposed in all of the Cu–Cu pairs at 5.53 Å)", "energy_meV_per_magnetic_atom": -17.4}, {"order": "parallel spins", "energy_meV_per_magnetic_atom": 0}, {"order": "spins opposed in 2/3 of the Cu–Cu pairs at 5.53 Å", "energy_meV_per_magnetic_atom": 85}, {"order": "spins opposed in 1/3 of the Cu–Cu pairs at 5.53 Å", "energy_meV_per_magnetic_atom": 92}]}, "ground_state": {"method": "r²SCAN+rVV10", "program": "dft", "energy_above_hull_meV_per_atom": 113}, "notes_on_the_results": {"notes": ["By their coarse meshes of k-points, the list's energies can be several meV off.", "Spins are opposed in all of the Cu–Cu pairs at 5.52 Å and in none at 6.15 Å. The spins form alternating (001) layers, 4.2 Å apart.", "This is the lowest state found from 16 collinear starts. The list's distances and energies, per Cu, are from rougher runs with fewer k-points, on the structure relaxed from parallel spins. With the two compared states relaxed and with the full k-points, this state lies 18.0 meV per Cu below parallel spins. The list leaves out further states, from +102 up."]}}